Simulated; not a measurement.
{"material": "monolayer MoSi₂N₄ on Y(10-10)", "family": "contacts to monolayer semiconductors", "design": {"channel": "MoSi2N4", "contact": "Y", "face": "(10-10)"}, "system": "monolayer MoSi₂N₄ on Y(10-10)", "channel": "MoSi₂N₄", "contact": "Y", "contact_structure": "hcp", "contact_face": "(10-10)", "method": "One unstrained sheet on a slab of the contact, relaxed in r²SCAN+rVV10 by our DFT code, with 0.1 eV of Gaussian smearing, from a structure that the learned potential PET-MAD had chosen and relaxed. The free sheet's HSE06 band edges, with spin–orbit shifts from r²SCAN in VASP, are placed by the electrostatic potential at the sheet's innermost atoms. The values are the cells' weighted mean.", "check_against_measurements": {"summary": "Against published spectra of 18 monolayers on clean conductors (such as those of Bruix et al.), hole barriers were 0.20 eV off (root mean square, and 0.64 at worst), and the change from one channel to another 0.13 eV off, while three monolayer transistors' electron barriers (Xing et al. and Liu et al.) were 0.16 to 0.63 eV under the calculated ones. The change from one contact to another is much less sure: in those spectra it was 0.23 eV off, no better than predicting no change (0.20), and in devices, mostly of thicker flakes that were calculated as one sheet, it was 0.34 eV off against 0.42, a gain that rests on one laboratory's series, with only 5 of 14 large calculated changes measured at half their size or more. One more measured contact gave no result, as its relaxation didn't settle. A later comparison, with one spectrum each of MoSSe, WSSe, PtTe₂, phosphorene, arsenene and PbI₂ (such as that of Sakano et al.), was worse: their hole barriers were 0.38 eV off (0.73 for phosphorene), and a change of channel 0.41 eV, against 0.73 for predicting none. Beyond those, only the dichalcogenides of Mo and W, PtSe₂, InSe and GaSe were compared. The other properties, the metallic compounds and most of the other contacts weren't.", "properties": {"electron barrier": {"bar": "missed, with an error of 0.23 eV in a change of contact in spectra, against 0.20 for predicting no change, though it met the bar in devices and, over all the spectra, for a change of channel", "least_change_taken_as_resolved": "0.45 eV"}, "hole barrier": {"bar": "missed, with an error of 0.23 eV in a change of contact in spectra, against 0.20 for predicting no change, though it met the bar in devices and, over all the spectra, for a change of channel", "least_change_taken_as_resolved": "0.45 eV"}}, "failed": {"a barrier's change between two contacts, against spectra": "an error in a change of 0.23 eV, against a bar of 0.40 and 0.20 for predicting no change, though it beat that against devices"}}, "limits": "This is an ideal, clean and static contact to an undoped sheet, unlike a metal that is evaporated straight onto one. The free sheet's edges are moved rigidly, which leaves out the contact's screening of the gap and the mixing of their states. Barriers read from transistors can be far lower. Only pure Fe, Co and Ni have spin, and no charge density wave is looked for, though a contact's free top layer can relax into one. The sheet can shift one thin slab's work function by up to about 0.3 eV.", "caution": "Some of these results are doubtful; see the notes after them.", "definitions": "The electron barrier is the sheet's conduction edge less the Fermi level, and the hole barrier the Fermi level less its valence edge. The spacing is between the two facing planes of atoms. The work of separation parts the two without letting either relax.", "free_sheet": {"structure": "MoSi₂N₄ type (α₁)", "lattice_A": [2.889, 2.889], "ionisation_energy_eV": 5.873, "electron_affinity_eV": 3.496}, "values": {"electron_barrier_eV": -0.114, "hole_barrier_eV": 2.491, "work_function_of_slab_underside_eV": 3.436, "vacuum_level_change_on_adding_sheet_eV": -0.111, "rigid_work_of_separation_J_per_m2": 0.543, "spacing_between_outer_planes_A": 2.56}, "cells": [{"contact_thickness": "6 planes", "contact_strains": [0.0231, 0.0194], "area_A2": 86.75, "weight": 0.5, "values": {"electron_barrier_eV": -0.113, "hole_barrier_eV": 2.49, "work_function_of_slab_underside_eV": 3.419, "vacuum_level_change_on_adding_sheet_eV": -0.094, "rigid_work_of_separation_J_per_m2": 0.54, "spacing_between_outer_planes_A": 2.555}, "largest_force_eV_per_A": 0.019, "structure_from_learned_potential": {"cell_A": [[-5.779, 0.0, 0.0], [0.0, -15.013, 0.0], [0.0, 0.0, 30.489]], "symbols": ["Mo", "N", "Si", "N", "N", "Si", "N", "Mo", "N", "Si", "N", "N", "Si", "N", "Mo", "N", "Si", "N", "N", "Si", "N", "Mo", "N", "Si", "N", "N", "Si", "N", "Mo", "N", "Si", "N", "N", "Si", "N", "Mo", "N", "Si", "N", "N", "Si", "N", "Mo", "N", "Si", "N", "N", "Si", "N", "Mo", "N", "Si", "N", "N", "Si", "N", "Mo", "N", "Si", "N", "N", "Si", "N", "Mo", "N", "Si", "N", "N", "Si", "N", "Mo", "N", "Si", "N", "N", "Si", "N", "Mo", "N", "Si", "N", "N", "Si", "N", "Y", "Y", "Y", "Y", "Y", "Y", "Y", "Y", "Y", "Y", "Y", "Y", "Y", "Y", "Y", "Y", "Y", "Y", "Y", "Y", "Y", "Y", "Y", "Y"], "positions_A": [[-7.971, -18.381, 19.991], [-7.969, -16.713, 21.242], [-7.967, -16.715, 22.981], [-6.522, -17.548, 23.486], [-7.959, -16.72, 18.689], [-7.96, -16.717, 16.993], [-6.501, -17.577, 16.429], [-5.075, -18.382, 19.996], [-5.076, -16.714, 21.244], [-5.078, -16.715, 22.982], [-3.632, -17.549, 23.485], [-5.08, -16.711, 18.714], [-5.067, -16.723, 17.037], [-3.636, -17.546, 16.43], [-6.523, -15.883, 19.988], [-6.524, -14.214, 21.248], [-6.523, -14.214, 22.985], [-5.077, -15.047, 23.485], [-6.516, -14.202, 18.729], [-6.525, -14.2, 17.061], [-5.094, -15.048, 16.417], [-7.968, -13.378, 19.986], [-7.967, -11.709, 21.248], [-7.967, -11.712, 22.985], [-6.522, -12.545, 23.489], [-7.96, -11.71, 18.705], [-7.965, -11.701, 17.015], [-6.494, -12.53, 16.439], [-3.629, -15.882, 19.979], [-3.63, -14.214, 21.243], [-3.633, -14.214, 22.982], [-2.188, -15.048, 23.486], [-3.635, -14.219, 18.69], [-3.62, -14.212, 16.996], [-2.16, -15.041, 16.429], [-5.071, -13.383, 19.998], [-5.074, -11.71, 21.253], [-5.077, -11.711, 22.988], [-3.632, -12.546, 23.488], [-5.074, -11.708, 18.748], [-5.052, -11.723, 17.086], [-3.631, -12.539, 16.445], [-6.523, -10.875, 19.996], [-6.524, -9.207, 21.245], [-6.523, -9.208, 22.983], [-5.077, -10.041, 23.486], [-6.517, -9.204, 18.714], [-6.526, -9.217, 17.036], [-5.092, -10.071, 16.429], [-7.969, -8.375, 19.98], [-7.97, -6.708, 21.244], [-7.968, -6.708, 22.983], [-6.522, -7.54, 23.486], [-7.964, -6.712, 18.689], [-7.972, -6.705, 16.994], [-6.498, -7.542, 16.418], [-3.626, -10.874, 19.992], [-3.631, -9.206, 21.243], [-3.633, -9.209, 22.982], [-2.188, -10.042, 23.485], [-3.639, -9.213, 18.69], [-3.634, -9.21, 16.995], [-2.179, -10.037, 16.43], [-5.075, -8.376, 19.988], [-5.077, -6.708, 21.248], [-5.078, -6.707, 22.986], [-3.632, -7.541, 23.487], [-5.082, -6.695, 18.73], [-5.068, -6.693, 17.063], [-3.656, -7.534, 16.428], [-6.527, -5.876, 19.998], [-6.526, -4.204, 21.252], [-6.523, -4.205, 22.988], [-5.077, -5.038, 23.489], [-6.524, -4.203, 18.747], [-6.541, -4.216, 17.084], [-5.098, -5.023, 16.438], [-3.629, -5.871, 19.987], [-3.633, -4.203, 21.247], [-3.634, -4.205, 22.985], [-2.189, -5.04, 23.488], [-3.638, -4.204, 18.705], [-3.627, -4.196, 17.015], [-2.183, -5.033, 16.444], [-0.044, -0.009, 14.007], [0.04, -3.739, 14.085], [0.047, -7.514, 14.015], [-0.035, -11.251, 14.084], [-2.951, -13.139, 13.056], [-2.928, -1.877, 13.034], [-2.831, -5.632, 13.061], [-2.852, -9.384, 13.04], [0.0, -13.136, 11.078], [0.0, -1.877, 11.078], [0.0, -5.63, 11.078], [0.0, -9.383, 11.078], [-2.889, -11.26, 10.023], [-2.889, 0.0, 10.023], [-2.889, -3.753, 10.023], [-2.889, -7.507, 10.023], [0.0, -11.26, 8.007], [0.0, 0.0, 8.007], [0.0, -3.753, 8.007], [0.0, -7.507, 8.007], [-2.889, -9.383, 7.0], [-2.889, -13.136, 7.0], [-2.889, -1.877, 7.0], [-2.889, -5.63, 7.0]]}, "structure_after_dft": {"cell_A": [[-5.779, 0.0, 0.0], [0.0, -15.013, 0.0], [0.0, 0.0, 30.489]], "symbols": ["Mo", "N", "Si", "N", "N", "Si", "N", "Mo", "N", "Si", "N", "N", "Si", "N", "Mo", "N", "Si", "N", "N", "Si", "N", "Mo", "N", "Si", "N", "N", "Si", "N", "Mo", "N", "Si", "N", "N", "Si", "N", "Mo", "N", "Si", "N", "N", "Si", "N", "Mo", "N", "Si", "N", "N", "Si", "N", "Mo", "N", "Si", "N", "N", "Si", "N", "Mo", "N", "Si", "N", "N", "Si", "N", "Mo", "N", "Si", "N", "N", "Si", "N", "Mo", "N", "Si", "N", "N", "Si", "N", "Mo", "N", "Si", "N", "N", "Si", "N", "Y", "Y", "Y", "Y", "Y", "Y", "Y", "Y", "Y", "Y", "Y", "Y", "Y", "Y", "Y", "Y", "Y", "Y", "Y", "Y", "Y", "Y", "Y", "Y"], "positions_A": [[-7.988, -18.4, 20.047], [-7.983, -16.731, 21.28], [-7.983, -16.732, 23.016], [-6.538, -17.566, 23.513], [-7.972, -16.74, 18.784], [-7.972, -16.739, 17.064], [-6.517, -17.596, 16.524], [-5.092, -18.4, 20.048], [-5.09, -16.73, 21.28], [-5.093, -16.732, 23.015], [-3.649, -17.567, 23.512], [-5.098, -16.729, 18.792], [-5.083, -16.741, 17.084], [-3.644, -17.564, 16.549], [-6.538, -15.899, 20.043], [-6.539, -14.231, 21.284], [-6.539, -14.231, 23.018], [-5.093, -15.065, 23.513], [-6.53, -14.224, 18.808], [-6.547, -14.219, 17.113], [-5.115, -15.065, 16.511], [-7.985, -13.396, 20.04], [-7.983, -11.729, 21.284], [-7.984, -11.729, 23.019], [-6.539, -12.563, 23.517], [-7.98, -11.73, 18.791], [-7.992, -11.721, 17.071], [-6.523, -12.549, 16.536], [-3.645, -15.899, 20.033], [-3.646, -14.234, 21.281], [-3.648, -14.231, 23.017], [-2.204, -15.065, 23.514], [-3.655, -14.236, 18.778], [-3.642, -14.232, 17.054], [-2.182, -15.065, 16.549], [-5.089, -13.399, 20.051], [-5.092, -11.728, 21.288], [-5.094, -11.729, 23.021], [-3.649, -12.564, 23.515], [-5.094, -11.728, 18.825], [-5.082, -11.741, 17.136], [-3.658, -12.56, 16.554], [-6.542, -10.893, 20.048], [-6.543, -9.223, 21.28], [-6.54, -9.226, 23.016], [-5.095, -10.059, 23.513], [-6.535, -9.223, 18.791], [-6.55, -9.234, 17.082], [-5.116, -10.091, 16.522], [-7.988, -8.392, 20.033], [-7.988, -6.728, 21.281], [-7.985, -6.725, 23.017], [-6.54, -7.558, 23.513], [-7.98, -6.731, 18.778], [-7.991, -6.726, 17.053], [-6.516, -7.558, 16.513], [-3.646, -10.893, 20.047], [-3.65, -9.224, 21.28], [-3.651, -9.226, 23.016], [-2.206, -10.06, 23.512], [-3.663, -9.232, 18.784], [-3.661, -9.232, 17.064], [-2.212, -10.056, 16.549], [-5.096, -8.393, 20.044], [-5.094, -6.724, 21.285], [-5.095, -6.724, 23.019], [-3.651, -7.559, 23.515], [-5.102, -6.717, 18.811], [-5.087, -6.712, 17.116], [-3.675, -7.558, 16.546], [-6.545, -5.893, 20.051], [-6.541, -4.221, 21.288], [-6.539, -4.222, 23.021], [-5.094, -5.056, 23.517], [-6.54, -4.222, 18.823], [-6.552, -4.235, 17.133], [-5.109, -5.043, 16.535], [-3.648, -5.89, 20.041], [-3.65, -4.223, 21.284], [-3.65, -4.222, 23.019], [-2.206, -5.057, 23.515], [-3.654, -4.224, 18.792], [-3.64, -4.217, 17.073], [-2.198, -5.055, 16.556], [-0.01, -0.006, 13.944], [-0.006, -3.746, 14.013], [0.014, -7.515, 13.957], [0.009, -11.25, 14.013], [-2.918, -13.133, 12.858], [-2.942, -1.883, 12.864], [-2.858, -5.624, 12.86], [-2.836, -9.391, 12.868], [0.0, -13.136, 10.967], [0.0, -1.877, 10.967], [0.0, -5.63, 10.967], [0.0, -9.383, 10.967], [-2.889, -11.26, 9.836], [-2.889, 0.0, 9.836], [-2.889, -3.753, 9.836], [-2.889, -7.507, 9.836], [0.0, -11.26, 7.905], [0.0, 0.0, 7.905], [0.0, -3.753, 7.905], [0.0, -7.507, 7.905], [-2.889, -9.383, 6.85], [-2.889, -13.136, 6.85], [-2.889, -1.877, 6.85], [-2.889, -5.63, 6.85]]}}, {"contact_thickness": "8 planes", "contact_strains": [0.0231, 0.0194], "area_A2": 86.75, "weight": 0.5, "values": {"electron_barrier_eV": -0.115, "hole_barrier_eV": 2.492, "work_function_of_slab_underside_eV": 3.453, "vacuum_level_change_on_adding_sheet_eV": -0.129, "rigid_work_of_separation_J_per_m2": 0.547, "spacing_between_outer_planes_A": 2.564}, "largest_force_eV_per_A": 0.02, "structure_from_learned_potential": {"cell_A": [[-5.779, 0.0, 0.0], [0.0, -15.013, 0.0], [0.0, 0.0, 33.614]], "symbols": ["Mo", "N", "Si", "N", "N", "Si", "N", "Mo", "N", "Si", "N", "N", "Si", "N", "Mo", "N", "Si", "N", "N", "Si", "N", "Mo", "N", "Si", "N", "N", "Si", "N", "Mo", "N", "Si", "N", "N", "Si", "N", "Mo", "N", "Si", "N", "N", "Si", "N", "Mo", "N", "Si", "N", "N", "Si", "N", "Mo", "N", "Si", "N", "N", "Si", "N", "Mo", "N", "Si", "N", "N", "Si", "N", "Mo", "N", "Si", "N", "N", "Si", "N", "Mo", "N", "Si", "N", "N", "Si", "N", "Mo", "N", "Si", "N", "N", "Si", "N", "Y", "Y", "Y", "Y", "Y", "Y", "Y", "Y", "Y", "Y", "Y", "Y", "Y", "Y", "Y", "Y", "Y", "Y", "Y", "Y", "Y", "Y", "Y", "Y", "Y", "Y", "Y", "Y", "Y", "Y", "Y", "Y"], "positions_A": [[-7.964, -22.114, 23.117], [-7.961, -20.446, 24.368], [-7.96, -20.448, 26.107], [-6.515, -21.28, 26.611], [-7.952, -20.453, 21.815], [-7.953, -20.451, 20.119], [-6.494, -21.312, 19.555], [-5.068, -22.116, 23.121], [-5.068, -20.447, 24.37], [-5.07, -20.447, 26.108], [-3.625, -21.282, 26.61], [-5.073, -20.444, 21.84], [-5.06, -20.458, 20.163], [-3.629, -21.281, 19.556], [-6.515, -19.616, 23.114], [-6.516, -17.948, 24.374], [-6.515, -17.946, 26.111], [-5.069, -18.779, 26.611], [-6.509, -17.936, 21.854], [-6.518, -17.935, 20.186], [-5.087, -18.784, 19.542], [-7.961, -17.112, 23.112], [-7.961, -15.442, 24.373], [-7.96, -15.444, 26.111], [-6.515, -16.277, 26.614], [-7.955, -15.444, 21.831], [-7.96, -15.436, 20.141], [-6.489, -16.264, 19.566], [-3.621, -19.615, 23.105], [-3.623, -17.948, 24.369], [-3.625, -17.947, 26.108], [-2.181, -18.78, 26.612], [-3.628, -17.953, 21.815], [-3.614, -17.946, 20.12], [-2.154, -18.775, 19.554], [-5.064, -17.116, 23.123], [-5.068, -15.444, 24.378], [-5.071, -15.444, 26.114], [-3.625, -16.279, 26.613], [-5.068, -15.442, 21.874], [-5.047, -15.457, 20.212], [-3.626, -16.274, 19.572], [-6.516, -14.609, 23.121], [-6.518, -12.94, 24.37], [-6.516, -12.941, 26.108], [-5.071, -13.773, 26.611], [-6.512, -12.938, 21.839], [-6.521, -12.952, 20.162], [-5.086, -13.806, 19.554], [-7.963, -12.108, 23.105], [-7.964, -10.441, 24.368], [-7.961, -10.44, 26.107], [-6.516, -11.272, 26.61], [-7.958, -10.447, 21.814], [-7.966, -10.44, 20.119], [-6.492, -11.278, 19.542], [-3.62, -14.607, 23.117], [-3.625, -12.939, 24.367], [-3.627, -12.941, 26.106], [-2.182, -13.775, 26.61], [-3.634, -12.946, 21.815], [-3.628, -12.944, 20.119], [-2.173, -13.773, 19.556], [-5.069, -12.11, 23.113], [-5.071, -10.441, 24.373], [-5.071, -10.439, 26.11], [-3.626, -11.273, 26.611], [-5.076, -10.429, 21.854], [-5.062, -10.428, 20.186], [-3.65, -11.268, 19.551], [-6.521, -9.61, 23.122], [-6.519, -7.937, 24.378], [-6.516, -7.937, 26.113], [-5.07, -8.771, 26.614], [-6.517, -7.936, 21.873], [-6.534, -7.95, 20.211], [-5.091, -8.758, 19.564], [-3.623, -9.605, 23.112], [-3.626, -7.936, 24.373], [-3.626, -7.938, 26.11], [-2.182, -8.772, 26.613], [-3.63, -7.937, 21.831], [-3.62, -7.931, 20.141], [-2.176, -8.768, 19.571], [-0.031, 0.012, 17.211], [-0.044, -3.764, 17.133], [0.037, -7.49, 17.211], [0.048, -11.27, 17.138], [-2.852, -13.135, 16.155], [-2.945, -1.879, 16.174], [-2.926, -5.628, 16.151], [-2.836, -9.386, 16.179], [0.0, -13.136, 14.227], [0.0, -1.877, 14.227], [0.0, -5.63, 14.227], [0.0, -9.383, 14.227], [-2.889, -11.26, 13.17], [-2.889, 0.0, 13.17], [-2.889, -3.753, 13.17], [-2.889, -7.507, 13.17], [0.0, -11.26, 10.995], [0.0, 0.0, 10.995], [0.0, -3.753, 10.995], [0.0, -7.507, 10.995], [-2.889, -9.383, 9.978], [-2.889, -13.136, 9.978], [-2.889, -1.877, 9.978], [-2.889, -5.63, 9.978], [0.0, -9.383, 7.998], [0.0, -13.136, 7.998], [0.0, -1.877, 7.998], [0.0, -5.63, 7.998], [-2.889, -7.507, 7.0], [-2.889, -11.26, 7.0], [-2.889, 0.0, 7.0], [-2.889, -3.753, 7.0]]}, "structure_after_dft": {"cell_A": [[-5.779, 0.0, 0.0], [0.0, -15.013, 0.0], [0.0, 0.0, 33.614]], "symbols": ["Mo", "N", "Si", "N", "N", "Si", "N", "Mo", "N", "Si", "N", "N", "Si", "N", "Mo", "N", "Si", "N", "N", "Si", "N", "Mo", "N", "Si", "N", "N", "Si", "N", "Mo", "N", "Si", "N", "N", "Si", "N", "Mo", "N", "Si", "N", "N", "Si", "N", "Mo", "N", "Si", "N", "N", "Si", "N", "Mo", "N", "Si", "N", "N", "Si", "N", "Mo", "N", "Si", "N", "N", "Si", "N", "Mo", "N", "Si", "N", "N", "Si", "N", "Mo", "N", "Si", "N", "N", "Si", "N", "Mo", "N", "Si", "N", "N", "Si", "N", "Y", "Y", "Y", "Y", "Y", "Y", "Y", "Y", "Y", "Y", "Y", "Y", "Y", "Y", "Y", "Y", "Y", "Y", "Y", "Y", "Y", "Y", "Y", "Y", "Y", "Y", "Y", "Y", "Y", "Y", "Y", "Y"], "positions_A": [[-7.982, -22.133, 23.173], [-7.978, -20.465, 24.407], [-7.977, -20.466, 26.142], [-6.532, -21.3, 26.639], [-7.966, -20.473, 21.91], [-7.967, -20.472, 20.191], [-6.512, -21.33, 19.651], [-5.086, -22.134, 23.175], [-5.084, -20.464, 24.406], [-5.087, -20.466, 26.141], [-3.643, -21.301, 26.639], [-5.092, -20.464, 21.919], [-5.078, -20.476, 20.212], [-3.638, -21.298, 19.676], [-6.532, -19.633, 23.17], [-6.534, -17.965, 24.41], [-6.533, -17.965, 26.145], [-5.088, -18.799, 26.639], [-6.526, -17.957, 21.935], [-6.541, -17.953, 20.24], [-5.11, -18.8, 19.639], [-7.98, -17.13, 23.166], [-7.978, -15.464, 24.41], [-7.978, -15.463, 26.145], [-6.533, -16.297, 26.643], [-7.974, -15.464, 21.918], [-7.987, -15.455, 20.199], [-6.518, -16.283, 19.664], [-3.639, -19.633, 23.16], [-3.64, -17.969, 24.407], [-3.643, -17.966, 26.143], [-2.199, -18.799, 26.641], [-3.648, -17.97, 21.905], [-3.637, -17.966, 20.182], [-2.177, -18.799, 19.674], [-5.083, -17.133, 23.178], [-5.087, -15.461, 24.414], [-5.089, -15.462, 26.147], [-3.644, -16.298, 26.641], [-5.088, -15.461, 21.952], [-5.078, -15.474, 20.263], [-3.653, -16.294, 19.682], [-6.536, -14.627, 23.175], [-6.538, -12.958, 24.406], [-6.535, -12.96, 26.141], [-5.09, -13.793, 26.639], [-6.53, -12.957, 21.918], [-6.544, -12.969, 20.209], [-5.11, -13.824, 19.65], [-7.983, -12.127, 23.159], [-7.982, -10.463, 24.407], [-7.979, -10.459, 26.143], [-6.535, -11.292, 26.639], [-7.974, -10.465, 21.904], [-7.985, -10.46, 20.181], [-6.511, -11.292, 19.64], [-3.64, -14.626, 23.173], [-3.644, -12.958, 24.406], [-3.645, -12.96, 26.142], [-2.2, -13.794, 26.638], [-3.656, -12.965, 21.91], [-3.655, -12.966, 20.19], [-2.206, -13.79, 19.676], [-5.09, -12.127, 23.17], [-5.088, -10.458, 24.411], [-5.089, -10.458, 26.145], [-3.645, -11.293, 26.641], [-5.096, -10.45, 21.937], [-5.081, -10.446, 20.243], [-3.668, -11.292, 19.671], [-6.539, -9.626, 23.177], [-6.535, -7.955, 24.414], [-6.534, -7.956, 26.147], [-5.089, -8.79, 26.643], [-6.534, -7.955, 21.95], [-6.545, -7.968, 20.26], [-5.103, -8.777, 19.662], [-3.642, -9.624, 23.167], [-3.644, -7.957, 24.41], [-3.644, -7.957, 26.146], [-2.2, -8.791, 26.641], [-3.648, -7.957, 21.919], [-3.634, -7.95, 20.2], [-2.191, -8.788, 19.683], [0.016, 0.012, 17.131], [-0.014, -3.757, 17.064], [-0.009, -7.497, 17.13], [0.02, -11.266, 17.075], [-2.834, -13.138, 15.989], [-2.916, -1.873, 15.98], [-2.942, -5.63, 15.984], [-2.859, -9.377, 15.983], [0.0, -13.136, 14.1], [0.0, -1.877, 14.1], [0.0, -5.63, 14.1], [0.0, -9.383, 14.1], [-2.889, -11.26, 13.026], [-2.889, 0.0, 13.026], [-2.889, -3.753, 13.026], [-2.889, -7.507, 13.026], [0.0, -11.26, 10.891], [0.0, 0.0, 10.891], [0.0, -3.753, 10.891], [0.0, -7.507, 10.891], [-2.889, -9.383, 9.816], [-2.889, -13.136, 9.816], [-2.889, -1.877, 9.816], [-2.889, -5.63, 9.816], [0.0, -9.383, 7.885], [0.0, -13.136, 7.885], [0.0, -1.877, 7.885], [0.0, -5.63, 7.885], [-2.889, -7.507, 6.822], [-2.889, -11.26, 6.822], [-2.889, 0.0, 6.822], [-2.889, -3.753, 6.822]]}}], "notes_on_the_results": {"notes": ["in the slab's own method the sheet's conduction edge lies at −0.19 eV from the Fermi level, so with 0.1 eV of smearing electrons enter that band and hold the Fermi level there; the electron barrier uses HSE06's edge with its spin–orbit shift, which lies at +0.07 eV from that one", "some of the sheet's atoms lie about a bond's length from the contact's, so mixed states may lie in its gap"]}, "run_times": ["starting structure from the learned potential PET-MAD, 2 runs (108 to 116 atoms): 108 to 126 s each on 16 vCPUs (AMD EPYC).", "r²SCAN+rVV10 relaxation in our DFT code, 2 runs (108 to 116 atoms): 227 to 527 s each on 60 vCPUs (AMD EPYC).", "r²SCAN+rVV10 single point in our DFT code, 2 runs (108 to 116 atoms): 158 to 183 s each on 60 vCPUs (Intel Xeon).", "r²SCAN+rVV10 single points on the whole and its two parts in our DFT code, 2 runs (108 to 116 atoms): 134 to 173 s each on 60 vCPUs (Intel Xeon)."]}